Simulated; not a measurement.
{"formula": "Zn2VO3(PO4)", "space_group": "Cm", "property": "dielectric response", "method": {"name": "r²SCAN perturbation theory, at 0 K", "program": "dft", "known_error": "In our tests against measurements, in r²SCAN, electronic permittivities under 5, in transition metals' compounds, were typically 10% off (4 crystals), and static ones under 20 were 4% off (85, mostly measured at room temperature)."}, "notes": ["The indices and the reflectance, at normal incidence, hold well below the gap and above the vibrations, and the polarisability is by Clausius and Mossotti's relation. A single permittivity is a mean over directions, and the single index and the reflectance follow from the mean electronic permittivity. The principal indices are listed lowest first, and the birefringence is their spread.", "Tensors have x along a and y in the plane of a and b, and a Born tensor is that of the atom at its site's listed position, with a row for each direction of the field. An element's sites are numbered in the structure's order.", "The listed frequencies are harmonic, at Γ and transverse, with each degenerate set given once. Stability away from Γ wasn't calculated.", "The static permittivity is for a cell that keeps its shape, so it leaves out any part from a piezoelectric strain.", "The remaining notes are on the crystal's structure and ground state.", "In our tests on thirteen oxides of pentavalent V, the gap in r²SCAN was from 13% narrower than the measured one to 30% wider, and more often wider."], "values": {"static_permittivity": 15.0, "electronic_permittivity": 4.01, "ionic_permittivity": 11.0, "refractive_index": 2.0, "principal_refractive_indices": [1.981, 2.008, 2.021], "birefringence": 0.041, "reflectance_below_the_gap": 0.112, "electronic_polarisability_Å3_per_formula_unit": 14.9, "static_permittivity_tensor": [[18.2, 0, -7.0], [0, 11.5, 0], [-7.0, 0, 15.2]], "electronic_permittivity_tensor": [[4.06, 0, -0.03], [0, 3.92, 0], [-0.03, 0, 4.06]], "born_charges_e": [{"site": "Zn", "mean": 2.6, "tensor": [[2.44, -0.08, 0], [-0.45, 2.61, 0.03], [0.06, -0.3, 2.75]]}, {"site": "V", "mean": 4.51, "tensor": [[5.01, 0, -0.08], [0, 4.05, 0], [-0.45, 0, 4.47]]}, {"site": "P", "mean": 4.34, "tensor": [[5.26, 0, -0.34], [0, 3.9, 0], [-0.18, 0, 3.87]]}, {"site": "O1", "mean": -1.93, "tensor": [[-1.42, 0, -0.82], [0, -0.91, 0], [-0.7, 0, -3.44]]}, {"site": "O2", "mean": -2.34, "tensor": [[-4.97, 0, 1.15], [0, -0.86, 0], [1.16, 0, -1.18]]}, {"site": "O3", "mean": -2.1, "tensor": [[-2.55, 0, -0.82], [0, -1.52, 0], [-0.53, 0, -2.23]]}, {"site": "O4", "mean": -1.95, "tensor": [[-1.76, 0.13, 0.23], [0.1, -2.29, -0.78], [0.02, -0.86, -1.79]]}, {"site": "O5", "mean": -1.9, "tensor": [[-1.34, 0.15, 0.22], [0.07, -2.64, -1.37], [0.28, -1.37, -1.71]]}], "infrared_active_frequencies_cm-1": [78, 109, 111, 143, 159, 167, 185, 193, 225, 268, 295, 314, 319, 320, 374, 376, 404, 422, 438, 482, 527, 552, 643, 796, 821, 829, 953, 1019, 1043, 1061], "permittivity_that_each_adds": [0.46, 3.96, 0.8, 0.07, 0.35, 0.06, 0.54, 0.3, 1.09, 0.33, 0.02, 0.05, 0.02, 1.12, 0.0, 0.06, 0.13, 0.01, 0.13, 0.0, 0.03, 0.07, 0.04, 0.21, 0.35, 0.33, 0.12, 0.07, 0.15, 0.1], "other_optical_frequencies_cm-1": [], "highest_polar_longitudinal_frequency_cm-1": 1133}, "structure": {"cell": {"a": 6.43, "b": 8.359, "c": 4.78, "beta": 104.33}, "sites": [["Zn", "4b", 0, 0.1913, 0], ["V", "2a", 0.2612, 0, 0.596], ["P", "2a", 0.7231, 0, 0.4063], ["O", "2a", 0.1135, 0, 0.2444], ["O", "2a", 0.5249, 0, 0.5378], ["O", "2a", 0.9164, 0, 0.6752], ["O", "4b", 0.221, 0.3487, 0.2261], ["O", "4b", 0.2645, 0.1706, 0.7902]], "relaxed_in": "r²SCAN", "starting_structure": "a calculated one from the Open Quantum Materials Database"}, "ground_state": {"method": "r²SCAN", "program": "dft", "energy_above_hull_meV_per_atom": 6, "magnetic_order": "none"}, "notes_on_the_results": {"notes": ["Of the 11.0 that the ions add to the mean permittivity, 3.96 comes from the vibration at 109 cm⁻¹ (kinetic energy 58% Zn and 26% O), 1.12 from that at 320 cm⁻¹ (62% O and 33% V) and 1.09 from that at 225 cm⁻¹ (40% O, 38% Zn, 12% V and 11% P). The lowest vibration that adds 0.1 or more is at 78 cm⁻¹ (51% Zn and 46% O), and adds 0.46. The polar vibrations' mean frequency, weighted by what each adds and taken over inverse squares, is 140 cm⁻¹.", "The lowest optical vibration's kinetic energy is 51% Zn and 46% O, and the highest one's 59% O and 41% P."]}, "run_times": {"this_property": ["r²SCAN DFPT Γ-point phonons, permittivity and Born charges with their ground state (11 atoms, 147 k-points, further k-points of its own for the field's response): 60 s on 16 vCPUs (Intel Xeon)."]}}